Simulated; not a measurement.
{"formula": "Ca6MgRh2", "space_group": "Immm", "property": "Bader charges", "method": {"name": "r²SCAN, with Bader's analysis of the density", "program": "our DFT code", "known_error": "In our tests on over 100 crystals, our DFT code's and VASP's mean charges of an element differed by 0.01 e in the median, and by about 0.3 e at most, in perchlorates, where our DFT code's match a calculation with all the electrons."}, "notes": ["Sites are numbered by element in the order of the structure's list, and are given only where an element's atoms differ by 0.05 e or more.", "A Bader charge is not an oxidation state: in a salt it's usually smaller, and in an alloy it also counts how the atoms share the space.", "Our own script averages the atoms' charges, and gives any maximum of the density on a bond between two like atoms of a non-metal or metalloid to those atoms."], "caution": "Some of these results are doubtful; see the notes after them.", "structure": {"cell": {"a": 9.814, "b": 9.805, "c": 11.012}, "sites": [["Ca", "8l", 0, 0.2071, 0.243], ["Ca", "8m", 0.3274, 0, 0.3396], ["Ca", "8n", 0.2948, 0.1781, 0], ["Mg", "2a", 0, 0, 0], ["Mg", "2c", 0.5, 0.5, 0], ["Rh", "4g", 0, 0.284, 0], ["Rh", "4j", 0.5, 0, 0.1253]], "relaxed_in": "r²SCAN", "starting_structure": "a calculated one from the Alexandria database"}, "values": {"mean_charges_e": null}, "ground_state": {"method": "r²SCAN", "program": "our DFT code", "energy_above_hull_meV_per_atom": 28, "magnetic_order": "ferromagnetic", "kind_of_order_is_decided_in_this_method": false}, "notes_on_the_results": {"notes": ["A run for this analysis departs from the ground state's: a moment differs by 0.51 μB. So one of the two isn't converged, or they are in different states. For that reason its figures, which follow, don't count as the crystal's values.", "Bader charges, in e, as each element's mean: Ca +1.15, Mg −1.15 and Rh −2.88.", "Where an element's atoms differ, their charges by site are: Ca1 +1.08, Ca2 +1.17, Ca3 +1.20, Mg1 +0.46, Mg2 −2.75, Rh1 −3.20 and Rh2 −2.55.", "The atoms' regions have mean volumes, in Å³, of: Ca 19.0, Mg 49.5 and Rh 50.8.", "The remaining notes are on the crystal's structure and ground state.", "The magnetic order is undecided, since a rougher run with opposed spins, which are slight within the atomic spheres, ended near or below parallel spins and wasn't followed up. DFT often gives a metal weak moments that the real one lacks, so this one's may not be real."]}, "run_times": {"this_property": ["Our DFT code, r²SCAN single point with Bader charges, 2 runs (18 atoms, 192 k-points, spin-polarised): 1.9 to 2.4 min each on 16 vCPUs (AMD EPYC)."]}}